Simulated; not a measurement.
{"material": "amorphous Ge₂₂Si₁₄Se₅₂Te₁₂", "nominal_atomic_percent": {"Ge": 22.0, "Se": 52.0, "Si": 14.0, "Te": 12.0}, "how_its_cells_were_made": "A learned potential (a NEP) cooled 6 melts of about 100 atoms (starting temperature 1200 K) at 0.7 K/ps, under 0.3 GPa, and another, PET-MAD, annealed them. VASP, in r²SCAN+rVV10 without spin, then relaxed each glass's atoms and volume at 0 K. The melts were cooled under a load, which was chosen to bring six trial glasses near their measured densities. So fast a quench leaves more disorder than a real glass has, and the composition may really crystallise or unmix.", "cell": "Number 1 of 6. One cell's values scatter about the glass's.", "atoms_in_the_cell": {"Ge": 22, "Se": 52, "Si": 14, "Te": 12}, "structure": {"method": "A learned potential's quench, last relaxed in r²SCAN+rVV10 by our DFT code.", "cubic_cell_side_angstrom": 14.615, "positions_angstrom": {"Ge": [[2.75, 2.92, 11.96], [10.48, 8.39, 7.5], [13.45, 4.06, 2.72], [5.14, 4.45, 10.02], [6.61, 10.15, 12.7], [2.21, 8.71, 0.65], [3.33, 6.64, 3.41], [11.18, 1.86, 12.85], [11.1, 11.29, 6.75], [9.69, 6.96, 0.74], [7.52, 6.16, 8.64], [10.88, 1.29, 10.48], [7.86, 9.19, 3.28], [13.76, 9.02, 12.94], [0.65, 5.74, 5.59], [13.86, 7.68, 9.59], [3.39, 6.65, 12.58], [1.32, 6.54, 8.74], [3.68, 9.98, 3.62], [2.81, 13.12, 5.33], [5.07, 12.49, 7.43], [8.06, 14.58, 12.18]], "Se": [[13.06, 7.11, 11.79], [9.6, 8.73, 13.62], [8.58, 1.34, 10.25], [10.23, 10.43, 8.76], [0.37, 4.01, 0.84], [10.37, 8.71, 2.52], [13.28, 10.98, 3.42], [1.63, 8.27, 3.08], [7.08, 9.15, 10.39], [0.65, 4.1, 11.84], [7.83, 0.47, 3.09], [6.81, 12.68, 9.05], [14.09, 2.45, 4.33], [3.95, 5.78, 1.28], [9.07, 4.15, 8.19], [4.65, 9.45, 1.02], [11.08, 11.89, 0.54], [14.44, 1.26, 9.35], [13.47, 8.75, 0.65], [11.7, 13.66, 10.71], [5.72, 0.43, 11.87], [7.74, 10.98, 1.51], [11.82, 4.12, 13.37], [1.22, 14.08, 3.82], [11.95, 14.23, 3.11], [14.54, 12.39, 0.18], [9.47, 12.4, 5.39], [11.27, 3.22, 2.28], [2.38, 4.68, 4.33], [1.67, 10.96, 5.45], [1.32, 7.75, 6.65], [12.68, 13.05, 6.73], [5.04, 13.73, 0.83], [11.88, 9.27, 5.79], [10.62, 1.47, 5.72], [14.31, 9.98, 8.9], [13.51, 0.98, 13.24], [4.62, 1.64, 3.86], [6.94, 1.3, 6.84], [4.24, 10.36, 8.1], [5.62, 4.91, 7.37], [5.87, 7.18, 13.04], [2.6, 1.01, 13.39], [3.35, 2.73, 9.69], [1.33, 9.65, 12.25], [4.37, 4.38, 12.81], [4.51, 11.21, 11.76], [7.34, 6.98, 1.95], [12.54, 10.86, 12.06], [7.68, 3.9, 4.58], [0.9, 13.03, 10.96], [5.81, 2.49, 0.48]], "Si": [[11.16, 13.91, 5.24], [5.49, 7.36, 0.65], [11.95, 1.74, 3.89], [9.67, 10.1, 0.81], [14.53, 10.94, 10.96], [5.65, 10.81, 9.87], [5.82, 0.87, 2.07], [7.41, 3.56, 6.83], [4.84, 0.81, 13.9], [6.78, 1.81, 4.63], [13.78, 14.5, 10.99], [13.06, 10.96, 1.13], [13.95, 3.36, 13.53], [0.74, 11.85, 3.57]], "Te": [[11.91, 6.41, 8.39], [4.96, 8.0, 4.87], [0.72, 4.2, 7.68], [13.21, 6.26, 4.06], [3.73, 6.92, 9.78], [8.55, 12.12, 11.74], [9.28, 0.99, 14.31], [12.42, 2.85, 9.1], [5.25, 12.37, 4.72], [8.28, 7.61, 6.45], [2.01, 11.46, 1.35], [3.14, 14.34, 7.51]]}}, "density": {"method": "The volume that VASP's r²SCAN+rVV10 gave after the learned potential's quench.", "known_error": "It was about 4% under the measured density in 32 chalcogenide glasses and films.", "g_per_cm3": 4.06}, "thermal_conductivity": {"method": "Calculated by the harmonic theory of Allen and Feldman, in r²SCAN+rVV10 without spin, by our plane-wave PAW DFT code. That relaxed the cell's atoms again at its volume, to 0.003 eV/Å, and found its force constants by perturbation theory, at 300 eV and Γ. They were interpolated to 4×4×4 wavevectors, with the long-ranged forces of the Born charges. A mode's diffusivity sums its couplings to the others by the heat flux, and we gave that sum's delta function a Gaussian's standard deviation of 0.42 meV, which is four spacings of the lower half of the modes. The modes have Bose–Einstein statistics, and the structure is frozen at every temperature. Anharmonicity, the long free paths of sound waves, any electrons' heat and a film's interfaces are left out.", "known_error": "It usually reads low, and it failed its check on changes. For about 35 chalcogenide glasses and films at room temperature, it gave a median of about 0.75 of the measured value, and 0.6 to 1.15 for eight in ten. Most bulk selenides read about 0.7, as did Ge₂Sb₂Te₅, the best-measured film, while one laboratory's films and two Te-rich glasses mostly read high. It followed the changes among bulk Ge–Ga–Se glasses, but among like tellurides it did worse than assuming none. Other temperatures are unchecked, and many such glasses soften or crystallise below 600 K.", "at_300_k_w_per_m_k": 0.127, "along_x_y_and_z_at_300_k_w_per_m_k": [0.121, 0.108, 0.151], "by_temperature_w_per_m_k": {"100 K": 0.113, "150 K": 0.12, "200 K": 0.124, "250 K": 0.126, "300 K": 0.127, "400 K": 0.128, "500 K": 0.129, "600 K": 0.129}}, "dielectric_response": {"method": "Perturbation theory in r²SCAN+rVV10 by our DFT code, on one shifted k-point, with the ions' part from the harmonic modes at Γ. One soft mode can dominate that part in a cell.", "known_error": "These weren't checked against measurements, and defect levels in a quenched cell's gap can inflate them. In 99 chalcogenide cells the electronic constant was a median 6% above that of a method in VASP, and the static one 9%.", "electronic_dielectric_constant": 6.8, "static_dielectric_constant": 10.8, "mean_born_charges_e": {"Ge": 2.06, "Se": -1.32, "Si": 2.33, "Te": -0.81}}, "run_times": ["r²SCAN+rVV10 relaxation, perturbation theory with a field and Allen–Feldman sums in our DFT code (100 atoms): 1,084 s on 16 vCPUs (AMD EPYC)."]}